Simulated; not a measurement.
{"formula": "Tm2Cr2C3", "space_group": "C2/m", "property": "orbital make-up of the electronic states", "method": {"name": "r²SCAN, with Löwdin's projections of the states", "program": "our DFT code", "known_error": "In our tests on 61 crystals, our DFT code and VASP agreed within 0.05 eV on a centre and 1 point on a share nine times in ten, but another choice of orbitals often changes a share by 10 to 60% of itself, and typically moves a centre by 0.1 eV, or by 0.3 for an early metal's d and 0.7 for a metal's p."}, "notes": ["Our DFT code projects the states on free atoms' orbitals, made orthogonal by Löwdin's method, and our own script averages over energy, so counts and shares are approximate.", "A shell's centre is the mean energy of the middle 80% of its filled states, over all its element's atoms, and its marks are the means around their 10% and 90% points. Its count includes its share of the bonds, so a formally empty shell has one too.", "Energies are from the Fermi level, and states are counted down to −17 eV. A shell may have gaps between its marks, so its centre is a mean and needn't be a level. Weight in a distant band can pull a mark far out, and the centre too.", "Densities of states are of both spins, and are converged to about 5%, except beside narrow peaks and in dips. Those at the Fermi level are averaged over about 0.1 eV, so beside a steep edge they take in its tail.", "The rest of the states lies in shells that aren't named, such as most elements' outer s, or in no orbital, as between the atoms. Most metals' empty p shells aren't projected on, so their neighbours' counts and shares take in part of that weight.", "The d shell of Tm is wide enough to take in part of the neighbours' states, so its weight in the filled states and at the Fermi level can be too high.", "The remaining notes are on the crystal's structure and ground state.", "Tm is calculated as trivalent, with its 4f electrons held in the core, so their moment and levels are left out. Its PAW file is pslibrary's, regenerated with an added f projector that was set by agreement with VASP.", "r²SCAN can give a metal moments that are too large, or that the real one lacks, and can choose the wrong order."], "structure": {"cell": {"a": 10.384, "b": 3.335, "c": 5.453, "beta": 106.21}, "sites": [["Tm", "4i", 0.3923, 0, 0.6839], ["Cr", "4i", 0.1551, 0, 0.8857], ["C", "2a", 0, 0, 0], ["C", "4i", 0.2834, 0, 0.2338]], "relaxed_in": "r²SCAN", "starting_structure": "a calculated one from the Materials Project"}, "values": {"filled_shells": {"Tm 5d": {"electrons_per_atom": 2.0, "centre_eV": null, "lower_mark_eV": null, "upper_mark_eV": -0.6}, "Cr 3d": {"electrons_per_atom": 5.0, "centre_eV": -2.8, "lower_mark_eV": -6.6, "upper_mark_eV": -0.5}, "C 2p": {"electrons_per_atom": 3.2, "centre_eV": -3.67, "lower_mark_eV": -5.2, "upper_mark_eV": -2.0}}, "states_at_the_fermi_level_per_eV_per_atom": 0.36, "mean_states_per_eV_per_atom_in_ranges_from_the_fermi_level": {"−1.5 to 0 eV": 0.56, "−0.3 to 0 eV": 0.43, "0 to 0.3 eV": 0.53, "0 to 1.5 eV": 0.53}, "shares_at_the_fermi_level_percent": {"Cr 3d": 67, "Tm 5d": 20, "C 2p": 10, "the rest": 4}, "states_at_the_fermi_level_per_eV_per_atom_of_its_element": {"Tm 5d": 0.25, "Cr 3d": 0.84, "C 2p": 0.081}}, "ground_state": {"method": "r²SCAN", "program": "our DFT code", "energy_above_hull_meV_per_atom": 0, "magnetic_order_without_4f_moments": "antiferromagnetic"}, "notes_on_the_results": {"notes": ["Part of Tm 5d lies far down, among the s bands, which pull its lower mark down to −10.4 eV, and can pull its centre too, which comes out at −3.51 eV, so neither is given as a value.", "Within 1.5 eV of the Fermi level the density of states, per eV and atom and averaged over about 0.1 eV, is highest (0.90) at −1.30 eV. It stays above half of that from −1.48 to −0.58 eV. Within 1.5 eV of the Fermi level it is lowest (0.35) at −0.05 eV."]}, "run_times": {"this_property": ["Our DFT code, r²SCAN single point with density of states (14 atoms, 308 k-points, 1,820-point k-mesh for the density of states, spin-polarised): 96 s on 16 vCPUs (AMD EPYC)."]}}